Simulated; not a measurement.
{"formula": "NiV2O6", "space_group": "C2/m", "property": "altermagnetism and spin splitting", "method": {"name": "r²SCAN+U (U = 2.4 eV on Ni and 1 eV on V)", "program": "dft", "known_error": "Its classing of a given order agreed with a second analysis for all 137 antiferromagnets in our tests, so it is as sure as the calculated order and structure."}, "notes": ["These values belong to the calculated collinear order, which may well not be the real one, and another order would have others.", "The remaining notes are on the crystal's structure and ground state.", "In our tests on oxides of divalent Mn or Ni, the gap in r²SCAN with a U was mostly too narrow, by up to 1.8 eV.", "r²SCAN+U can choose the wrong magnetic order, or give one to a crystal that really has none."], "caution": "The crystal's structure or ground state is in some doubt; see the notes after the results.", "values": {"is_altermagnet": false, "largest_spin_moment_within_a_sphere_μB": 1.69}, "structure": {"cell": {"a": 9.295, "b": 3.416, "c": 6.719, "beta": 111.31}, "sites": [["Ni", "2a", 0, 0, 0], ["V", "4i", 0.1959, 0, 0.663], ["O", "4i", 0.0415, 0, 0.7319], ["O", "4i", 0.31, 0, 0.437], ["O", "4i", 0.351, 0, 0.8896]], "relaxed_in": "r²SCAN+U (U = 2.4 eV on Ni and 1 eV on V)", "starting_structure": "a calculated one from the Open Quantum Materials Database"}, "ground_state": {"method": "r²SCAN+U", "program": "dft", "energy_above_hull_meV_per_atom": 11, "magnetic_order": "antiferromagnetic", "kind_of_order_is_decided_in_this_method": false}, "notes_on_the_results": {"notes": ["In the calculated order, spins are parallel out to 4.95 Å, and opposed in all of the Ni–Ni pairs at 6.72 Å and in none at 6.83 Å. The real crystal's pattern can be another.", "It isn't an altermagnet, since a translation takes one spin's atoms to the other's, which makes the two spins' bands the same at every k-point. None of the orders that were searched is one.", "The remaining notes are on the crystal's structure and ground state.", "Another structure of this formula, a measured one (COD 2002496) in space group P-1, lies 11 meV per atom below the crystal.", "The magnetic order is undecided, since the lowest states are too close to rank with confidence.", "The gap depends on the order: in r²SCAN+U and on the same k-points, another state, with a net moment of 2.0 μB per formula unit, has a gap that is 0.14 eV narrower."]}}